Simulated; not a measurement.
{"formula": "Hf2AlSi2", "space_group": "Immm", "property": "dilute substitutional solute", "of": {"solute": "Pd"}, "method": {"name": "r²SCAN supercell, relaxed in a fixed cell and corrected for its strain", "program": "dft", "known_error": "In pure non-magnetic metals, plain r²SCAN missed 22 measured heats of solution by 0.13 eV on average and up to 0.5, 32 changes of volume by 0.6 Å³ and up to 3.8, with transition metals' the worst, and 18 bindings with a vacancy by 0.07 eV and up to 0.2, and all three heats at saturation were 0.3 to 0.7 eV too high; no compound was checked."}, "notes": ["One atom of Pd took the place of one of Al or Si or Hf in a supercell of 60 atoms that repeats every 9.5 Å, and the atoms were relaxed in the fixed cell. Each of three unlike sites was calculated.", "The values leave out spin–orbit coupling."], "caution": "Some of these results are doubtful; see the notes after them.", "values": {"replaces": "Al", "heat_of_solution_from_its_element_eV": -1.85, "chemical_potential_of_the_replaced_atom_for_that_heat_from_its_element_eV": -0.01, "heat_of_solution_at_saturation_eV": 0.14, "change_of_volume_Å3_per_solute_atom": -0.5}, "structure": {"cell": {"a": 3.844, "b": 5.566, "c": 7.751}, "sites": [["Hf", "4i", 0, 0, 0.2915], ["Al", "2b", 0, 0.5, 0.5], ["Si", "4g", 0, 0.2867, 0]], "relaxed_in": "r²SCAN", "starting_structure": "a calculated one from the Alexandria database"}, "ground_state": {"method": "r²SCAN", "program": "dft", "energy_above_hull_meV_per_atom": 15, "magnetic_order": "none"}, "notes_on_the_results": {"notes": ["Its heat of solution on Al is −1.85 eV, counted from fcc Pd (space group Fm-3m, ferromagnetic in r²SCAN, unlike the real metal; the moments lower that metal by about 10 meV per Pd atom), so dissolving it gives off heat. That is for the growth of the host that favours the solute most, with a chemical potential, counted from the element at 0 K, of −0.01 eV for Al, in equilibrium with elemental Si, solid HfAl₃ from the Materials Project and solid HfSi from the Materials Project. The heat would be −0.74 eV on Si and −0.27 eV on Hf, in the growth that favours each. At saturation the heat on Al is 0.14 eV, with chemical potentials, counted from the elements at 0 K, of −1.99 eV for Pd and −0.01 eV for Al, in equilibrium with elemental Si, solid HfAl₃ from the Materials Project, solid HfSi from the Materials Project and solid Pd₂Al₃ from the Materials Project. The higher the heat at saturation, the less dissolves.", "With the Pd on Al, relaxing moves the nearest atoms: 4 Si by 0.06 Å inwards; 4 Hf by 0.05 Å outwards. The Pd stays on the site, and as nearest neighbours has 4 Si at 2.43 Å and 4 Hf at 3.02 Å. By the cell's stress and the host's bulk modulus, each atom of Pd would shrink the crystal by 0.5 Å³, or 3% of a mean atom's volume. The Pd has next to no moment.", "On Si the Pd would change the volume by +5.6 Å³, and has 1 Si at 2.35 Å, 2 Al at 2.41 Å and 6 Hf at 2.78 to 2.88 Å. On Hf it would change the volume by +1.8 Å³, ends 0.84 Å off the site, and has 1 Al at 2.43 Å and 4 Si at 2.50 to 2.61 Å.", "No site between the atoms was calculated. Each cell was relaxed again after the Pd had been pushed 0.3 Å off its place, so that no symmetry could hold it. That lowered the cell's energy by 0.25 eV for the lone Pd on Hf, and the results above are for that form. A lower form may still have been missed. Zero-point motion and the entropy of vibrations are left out."]}, "run_times": {"this_property": ["Choice of a supercell: 2 s on 16 vCPUs (AMD EPYC).", "r²SCAN single point, 3 runs (5 atoms, 1,728 k-points): 14 to 28 s each on 4 vCPUs (Intel Xeon), summing to 69 s.", "r²SCAN single point, 8 runs (60 atoms): from 26 s (16 k-points, spin-polarised) to 18 min (144 k-points) on 16 vCPUs, summing to 32 min.", "r²SCAN relaxation in a fixed cell, 10 runs (60 atoms, 16 k-points): from 25 s to 2.5 min (both of those: 5 steps) on 16 vCPUs, summing to 12 min.", "Together these used 12 vCPU-hours.", "Its runs, timed or not, include those on the perfect crystal, but not any shared ones behind its elements' energies and its competing phases."]}}